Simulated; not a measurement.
{"formula": "Cs2Cu2SeS", "space_group": "Amm2", "property": "relaxed structure and formation energy", "method": {"name": "r²SCAN+rVV10", "program": "dft"}, "notes": ["A learned potential took the relaxation's first steps, and DFT finished it. No distortion of lower symmetry was looked for, except any that an order of spins or orbitals brings, so the crystal may be unstable against one.", "The hull is built from a list of measured and predicted phases of these elements, in the same method. Most of those were relaxed by a learned potential and then loosely by DFT, which in a few left the potential's cell as it was.", "In our tests the cohesive energies of 22 transition metals missed by 0.4 eV per atom on average, and a compound carries its elements' errors in proportion.", "A label such as Cs1 counts that element's sites, in the structure's order.", "The formation energy is relative to bcc Cs, fcc Cu, trigonal Se and orthorhombic S₈.", "Our list of phases has no other structure of this formula, so none was compared.", "r²SCAN+rVV10 puts Cu's and Ag's filled d levels too high, so such a compound's gap is typically 0.6 to 1.1 eV too narrow, and can close."], "values": {"formation_energy_eV_per_atom": -0.859, "energy_above_hull_meV_per_atom": 2, "cohesive_energy_eV_per_atom": 3.46, "band_gap_eV": 1.7, "gap_is_direct": true, "least_direct_gap_eV": 1.7, "density_g_per_cm3": 4.09, "volume_Å3_per_atom": 34.07, "magnetic_order": "none", "dimensions_of_bonding": 3, "is_polar": true, "nearest_neighbours_Å": {"Cu–S": 2.14, "Cu–Se": 2.27, "Cs–S": 3.49, "Cs–Se": 3.58}, "neighbours": {"Cs1": "1 Se at 3.58 Å, 4 Cu at 3.62 Å and 4 S at 3.70 Å", "Cs2": "1 S at 3.49 Å and 4 Se at 3.71 Å [CsSSe₄ square pyramid]", "Cu": "1 S at 2.14 Å, 1 Se at 2.27 Å and 2 Cu at 2.52 and 2.55 Å", "Se": "2 Cu at 2.27 Å (69° apart) and 5 Cs (1 at 3.58 and 4 at 3.71 Å)", "S": "2 Cu at 2.14 Å (72° apart) and 5 Cs (1 at 3.49 and 4 at 3.70 Å)"}, "lowest_mixture_of_other_formulas": [{"formula": "CsCuS", "space_group": "Cmcm", "share_of_atoms": 0.5, "formation_energy_eV_per_atom": -0.892, "structure_is_from": "Alexandria"}, {"formula": "CsCuSe", "space_group": "Cmcm", "share_of_atoms": 0.5, "formation_energy_eV_per_atom": -0.83, "structure_is_from": "Alexandria"}], "energy_above_that_mixture_meV_per_atom": 2}, "structure": {"cell": {"a": 5.07, "b": 5.353, "c": 15.064}, "sites": [["Cs", "2a", 0, 0, 0], ["Cs", "2b", 0.5, 0, 0.2912], ["Cu", "4c", 0.2515, 0, 0.6381], ["Se", "2a", 0, 0, 0.7624], ["S", "2b", 0.5, 0, 0.5231]], "relaxed_in": "r²SCAN+rVV10", "before_relaxation": {"source": "a guess, made by putting other elements into another crystal's structure, and relaxing or resizing it with learned potentials", "space_group": "Amm2", "cell": {"a": 5.124, "b": 5.425, "c": 15.205}, "sites": [["Cs", "2a", 0, 0, 0], ["Cs", "2b", 0.5, 0, 0.2906], ["Cu", "4c", 0.2527, 0, 0.6375], ["Se", "2a", 0, 0, 0.7602], ["S", "2b", 0.5, 0, 0.5233]]}}, "notes_on_the_results": {"notes": ["The relaxed crystal is itself among the listed phases, one built by analogy with a form of Rb₂Cu₂SeS.", "No moments survive from a start with parallel spins.", "The band gap is direct, at Γ."], "on_the_method": {"known_error": "On compounds with a large volume per atom in our tests, it missed measured formation enthalpies by 0.06 eV per atom and volumes by 1.7% on average. Its competing phases and elements may have used any of our builds. Put on one zero, their energies agreed within 0.13 meV per atom in nine of ten, but about one magnetic run in fifty ended in another state."}}, "run_times": {"relaxation_and_ground_state": ["The learned potential PET-MAD, first guess at the structure, which DFT may not use (6 atoms): 8 s on 4 vCPUs (Intel Xeon).", "r²SCAN+rVV10 single point, 2 runs (6 atoms): 10 s (48 k-points, spin-polarised) and 10 s (200 k-points) on 4 vCPUs (AMD EPYC).", "r²SCAN+rVV10 relaxation (6 atoms, 48 k-points, 5 steps): 14 s on 4 vCPUs (AMD EPYC).", "r²SCAN+rVV10 single point with band energies, 2 runs (6 atoms, 48 k-points): 6 s (bands at 4 k-points) and 12 s (bands at 63 k-points) on 4 vCPUs (AMD EPYC).", "Together these used 4.0 vCPU-minutes."]}}